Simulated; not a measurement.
{"formula": "Ba5TeS4", "space_group": "C2/m", "property": "lattice thermal conductivity", "of": {"temperature_K": 300}, "method": {"name": "the phonons' Boltzmann equation with three-phonon, four-phonon and isotope scattering, and wave-like tunnelling between branches, on forces from r²SCAN+rVV10", "program": "The DFT code, phono3py 4.13 and FourPhonon 1.3, with our own scripts for the force constants", "known_error": "In our test of r²SCAN near 300 K on 44 crystals that are bonded in three dimensions, it lay typically 13% above single crystals' measured values and 50% above polycrystals', and one in ten was off by a factor of 2."}, "notes": ["Te and S are ordered here on sites with like surroundings, over which a real sample may mix them at random. The conductivity is the ordered model's. Scattering by disorder is left out, so the disordered alloy's may be several times lower, above all where it mixes unlike masses.", "The conductivity is a mean over directions, for the perfect lattice as it is at 0 K, whether or not that survives to this temperature.", "The force constants were fitted to the forces in 142 randomly displaced supercells, with Born charges found by perturbation theory with r²SCAN.", "The strongest bonds set the cubic forces' share, which says little of a loosely held atom.", "The carriers' medians are weighted by the heat that each mode carries, and that of the free path needn't be the product of the other two. These medians follow whichever modes still carry the heat, so more scattering can raise them.", "Branches are counted from the lowest at each wavevector.", "The phonons' mesh has 1,050 wavevectors, and a listed mode's share of the heat is that of all its equivalent wavevectors together. The modes nearest Γ also stand for the longer waves that the mesh misses, so their shares, and those of the lowest frequencies, depend on the mesh.", "Tunnelling between branches is in the conductivity, and is left out of the shares of the heat and of the medians.", "An element's sites are numbered in the order in which the structure lists them.", "Wavevectors q are in the reciprocal axes of the conventional cell.", "The values leave out spin–orbit coupling.", "The remaining notes are on the crystal's structure and ground state.", "The gap in r²SCAN+rVV10 is typically 20 to 30% too narrow, by our tests.", "With spin–orbit coupling a gap in r²SCAN+rVV10 is usually too narrow, so it needn't be nearer the real one than the gap without."], "structure": {"cell": {"a": 15.266, "b": 4.602, "c": 11.308, "beta": 119.46}, "sites": [["Ba", "2a", 0, 0, 0], ["Ba", "4i", 0.2048, 0, 0.8124], ["Ba", "4i", 0.3913, 0, 0.6101], ["Te", "2c", 0, 0, 0.5], ["S", "4i", 0.2019, 0, 0.2937], ["S", "4i", 0.4029, 0, 0.0996]], "relaxed_in": "r²SCAN+rVV10", "starting_structure": "a calculated one from the Alexandria database"}, "values": {"conductivity_W_per_m_K": 2.9, "conductivity_by_axis_W_per_m_K": {"a": 2.8, "b": 3.3, "c": 3.0}, "principal_conductivities_W_per_m_K": [2.3, 3.1, 3.3], "isotopically_pure_conductivity_W_per_m_K": 2.9, "conductivity_in_100_nm_grains_W_per_m_K": 1.8, "conductivity_by_axis_within_one_100_nm_grain_W_per_m_K": {"a": 1.7, "b": 2.0, "c": 1.8}, "frequency_below_which_heat_is_carried_in_100_nm_grains_cm-1": {"50%": 46, "90%": 97}, "percent_of_heat_by_the_lowest_three_branches_in_100_nm_grains": 64, "lattice_thermal_diffusivity_mm2_per_s": 2.5, "isochoric_heat_capacity_MJ_per_m3_K": 1.16, "heat_carriers": {"median_free_path_nm": 51, "median_speed_km_per_s": 1.9, "median_lifetime_ps": 23, "percent_of_heat_capacity_that_carries_half_the_heat": 1.0}, "frequency_below_which_heat_is_carried_cm-1": {"50%": 33, "90%": 82}, "percent_of_heat_by_frequency_cm-1": {"0 to 20": 23, "20 to 40": 37, "40 to 60": 21, "60 to 80": 8, "80 to 100": 5, "100 to 120": 3, "over 120": 3}, "percent_of_heat_by_branch": {"1": 39, "2": 21, "3": 17, "4": 4, "5": 3, "6": 1, "7 to 30": 15}, "modes_that_carry_the_most_heat": [{"branch": 2, "at": "q = (1/5, 1/15, −1/7)", "equivalent_wavevectors": 4, "frequency_cm-1": 13, "speed_km_per_s": 1.9, "lifetime_ps": 350, "percent_of_heat": 3.2}, {"branch": 1, "at": "q = (0, 1/15, 0)", "equivalent_wavevectors": 2, "frequency_cm-1": 9, "speed_km_per_s": 1.9, "lifetime_ps": 530, "percent_of_heat": 3.1}, {"branch": 1, "at": "q = (1/5, 1/15, −1/7)", "equivalent_wavevectors": 4, "frequency_cm-1": 13, "speed_km_per_s": 1.9, "lifetime_ps": 260, "percent_of_heat": 2.3}, {"branch": 1, "at": "q = (1/5, 0, −1/7)", "equivalent_wavevectors": 2, "frequency_cm-1": 9, "speed_km_per_s": 1.9, "lifetime_ps": 380, "percent_of_heat": 2.1}, {"branch": 3, "at": "q = (0, 1/15, 0)", "equivalent_wavevectors": 2, "frequency_cm-1": 19, "speed_km_per_s": 4.0, "lifetime_ps": 59, "percent_of_heat": 1.5}, {"branch": 3, "at": "q = (1/5, 0, −1/7)", "equivalent_wavevectors": 2, "frequency_cm-1": 20, "speed_km_per_s": 3.9, "lifetime_ps": 64, "percent_of_heat": 1.5}, {"branch": 3, "at": "q = (0, 1/15, 1/7)", "equivalent_wavevectors": 4, "frequency_cm-1": 27, "speed_km_per_s": 3.9, "lifetime_ps": 33, "percent_of_heat": 1.3}, {"branch": 1, "at": "q = (1/5, 1/15, 0)", "equivalent_wavevectors": 4, "frequency_cm-1": 14, "speed_km_per_s": 2.4, "lifetime_ps": 88, "percent_of_heat": 1.3}], "heat_capacity_weighted_anharmonic_linewidth_percent_of_frequency": 2.8, "cubic_forces_at_classical_thermal_displacements_percent_of_harmonic": 19, "four_phonon_percent_of_heat_carrying_phonons_scattering": 6, "tunnelling_percent_of_conductivity": 5}, "ground_state": {"method": "r²SCAN+rVV10", "program": "dft", "energy_above_hull_meV_per_atom": 28, "magnetic_order": "none"}, "notes_on_the_results": {"notes": ["The direction of the lowest principal value lies 23° from the normal to b and c.", "The conductivity would be 7% higher without four-phonon scattering, and unchanged in the relaxation-time approximation.", "Our own correction for the longest sound waves, which phono3py's mesh samples poorly, gives 10% of the conductivity.", "The grains' walls are taken to scatter every phonon. The conductivity in grains includes 0.14 W/(m K) of tunnelling, which was calculated again with the walls' scattering added to the modes' widths. The values by axis within one grain include tunnelling.", "Tunnelling isn't calculated again for the mean values without four-phonon scattering and with one isotope of each element, but is held at 0.14 W/(m K).", "By the fitted force constants, the lowest optical mode at Γ is 55 cm⁻¹, moving the atoms mostly along b, with 70% of its kinetic energy on Ba (29% on Ba2 and 27% on Ba3) and 26% on Te; and the lowest mode of the waves that double the cell, at q = (0, 0, 1/2), is 34 cm⁻¹, moving the atoms mostly along b, with 64% of its kinetic energy on Ba (50% on Ba3 and 14% on Ba2) and 28% on Te. Under 40 cm⁻¹ the fit can be off by tens of cm⁻¹, and can hide a weak instability. A mode can be low because its atoms are heavy, so these shares needn't show which atom is held most loosely.", "A separate calculation of its harmonic spectrum, by frozen waves, found no imaginary mode at its own wavevectors."]}, "run_times": {"this_property": ["Drawing of randomly displaced supercells: 1 s on 4 vCPUs (AMD EPYC).", "r²SCAN+rVV10 single point, 146 runs: from 5 s (30 atoms, 2×2×2 k-mesh) to 37 s (50 atoms, 18 k-points) on 16 vCPUs (AMD EPYC), summing to 29 min.", "r²SCAN DFPT permittivity and Born charges with their ground state (10 atoms, 48 k-points, further k-points of its own for the field's response): 28 s on 16 vCPUs (AMD EPYC).", "phono3py and FourPhonon, phonon Boltzmann transport with three-phonon scattering and randomly sampled four-phonon processes, after a fit of force constants to given forces (10 atoms, 1,050 three-phonon q-points): 6.5 min on 16 vCPUs (AMD EPYC).", "Together these used 9.5 vCPU-hours."]}}